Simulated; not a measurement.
{"formula": "Ca2PtP", "space_group": "Amm2", "property": "Bader charges", "method": {"name": "r²SCAN, with Bader's analysis of the density", "program": "our DFT code", "known_error": "In our tests on over 100 crystals, our DFT code's and VASP's mean charges of an element differed by 0.01 e in the median, and by about 0.3 e at most, in perchlorates, where our DFT code's match a calculation with all the electrons."}, "notes": ["A Bader charge is not an oxidation state: in a salt it's usually smaller, and in an alloy it also counts how the atoms share the space.", "Our own script averages the atoms' charges, and gives any maximum of the density on a bond between two like atoms of a non-metal or metalloid to those atoms.", "Electrons between the atoms, as in an electride, count as an atom's unless the density has a maximum there.", "The values leave out spin–orbit coupling."], "structure": {"cell": {"a": 4.321, "b": 4.322, "c": 9.824}, "sites": [["Ca", "2a", 0, 0, 0], ["Ca", "2b", 0.5, 0, 0.2896], ["Pt", "2a", 0, 0, 0.6983], ["P", "2b", 0.5, 0, 0.593]], "relaxed_in": "r²SCAN", "starting_structure": "a calculated one from the Alexandria database"}, "values": {"mean_charges_e": {"Ca": 1.38, "Pt": -1.55, "P": -1.21}, "mean_basin_volumes_Å3": {"Ca": 14.6, "Pt": 33.7, "P": 28.8}}, "ground_state": {"method": "r²SCAN", "program": "our DFT code", "energy_above_hull_meV_per_atom": 114, "magnetic_order": "none"}, "run_times": {"this_property": ["Our DFT code, r²SCAN single point with Bader charges (4 atoms, 2,160 k-points): 42 s on 4 vCPUs (Intel Xeon)."]}}